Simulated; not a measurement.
{"formula": "RbZnAlAs2", "space_group": "Cmme", "property": "spin–orbit splittings at the band edges", "method": {"name": "r²SCAN with spin–orbit coupling", "program": "dft", "known_error": "In our tests on 11 semiconductors with no atom heavier than tellurium, r²SCAN's split-off energies were typically 5% under the measured ones (in Carrier and Wei, arXiv:cond-mat/0403409), while its gaps are usually too narrow, and its spin splittings have had only one test against measurement (Sakano et al., arXiv:1205.3005)."}, "notes": ["The bands, and so the gap, were made self-consistent with spin–orbit coupling, with no atom moved.", "The crystal has an inversion, which with time reversal keeps every level twofold, so no band's spins are split.", "Coordinates of k are in the reciprocal axes of the conventional cell.", "The remaining notes are on the crystal's structure and ground state.", "The gap in r²SCAN+rVV10 is typically 20 to 30% too narrow, by our tests."], "values": {"r²SCAN_gap_without_the_coupling_eV": 1.33, "r²SCAN_gap_with_the_coupling_eV": 1.31, "valence_top_at": "Γ", "conduction_bottom_at": "zone-boundary point k = (0, 1, 0)", "valence_spin_splitting_meV": 0, "valence_spin_splitting_coefficient_α_eV_Å": 0, "conduction_spin_splitting_meV": 0, "conduction_spin_splitting_coefficient_α_eV_Å": 0}, "structure": {"cell": {"a": 6.069, "b": 14.369, "c": 6.093}, "sites": [["Rb", "4g", 0, 0.25, 0.2371], ["Zn", "4c", 0, 0, 0], ["Al", "4b", 0.25, 0, 0.5], ["As", "8m", 0, 0.1052, 0.7134]], "relaxed_in": "r²SCAN+rVV10", "starting_structure": "a calculated one from the Alexandria database"}, "ground_state": {"method": "r²SCAN+rVV10", "program": "dft", "energy_above_hull_meV_per_atom": 46, "magnetic_order": "none"}, "notes_on_the_results": {"notes": ["Without the coupling, neither edge is a threefold level that lies clear of the other bands, so no split-off energy is given."]}, "run_times": {"this_property": ["r²SCAN single point, 2 runs (10 atoms): 9 s (36 k-points) and 17 s (144 k-points) on 4 vCPUs (Intel Xeon).", "r²SCAN single point with band energies, 6 runs (10 atoms, 36 k-points): from 9 s to 13 s (both of those: bands at 7 k-points) on 4 vCPUs, summing to 66 s.", "r²SCAN+SOC single point with band energies (10 atoms, 36 k-points, with a search for the band edges over many further k-points): 7 s on 16 vCPUs (AMD EPYC).", "Together these used 8.0 vCPU-minutes."]}}